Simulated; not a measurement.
{"formula": "Mg2Cd2Te3Se", "space_group": "C2", "property": "point defect", "of": {"defect": "Cd vacancy"}, "method": {"name": "r²SCAN+rVV10 supercell at one k-point, searched from several starting structures in PBEsol, corrected for its size, and set against HSE06's band edges", "program": "VASP 6.6.1, with our DFT code for the band edges and the permittivity, and pydefect 0.10.1 for the correction", "known_error": "This sort of defect wasn't checked systematically, but donors' levels deeper than 0.1 eV were 0.4 eV from measured ones on average, and anion vacancies' 0.6 eV, and localised holes were up to 0.8 eV too deep; formation energies were 0.5 eV off for Schottky and Frenkel pairs, nearly all in halides, and a like calculation of neutral oxygen vacancies was 0.8 eV off."}, "notes": ["Charges from +4 to −2 were calculated, in a supercell of 48 atoms whose images lie 11.9 Å apart. There, at one mean-value k-point, away from Γ, VASP relaxed 52 defect structures with PBEsol, and then, with r²SCAN+rVV10, the best at each charge that the defect held. A relaxation stops, often at its first step in the second functional, once it is predicted to gain under 4 meV more in the first or 8 meV in the second, and that gain is counted. One that runs out of steps may have up to 50 meV left. The size correction (after Kumagai and Oba) uses a static permittivity of 8.5 to 8.6 by axis.", "The remaining notes are on the crystal's structure and ground state.", "The gap in r²SCAN+rVV10 is typically 20 to 30% too narrow, by our tests.", "With spin–orbit coupling a gap in r²SCAN+rVV10 is usually too narrow, so it needn't be nearer the real one than the gap without."], "caution": "Some of these results are doubtful; see the notes after them.", "structure": {"cell": {"a": 14.217, "b": 6.359, "c": 6.354, "beta": 116.51}, "sites": [["Mg", "4c", 0.1182, 0, 0.3837], ["Cd", "4c", 0.1219, 0.5252, 0.8632], ["Te", "2a", 0, 0.2572, 0], ["Te", "4c", 0.2498, 0.2652, 0.7406], ["Se", "2b", 0, 0.77, 0.5]], "relaxed_in": "r²SCAN+rVV10", "starting_structure": "a calculated one from the Open Quantum Materials Database"}, "values": {"host_band_gap_eV": 2.32, "stable_charges": [2, -1, -2], "further_charges_may_be_stable": true, "transition_levels": [{"charges": "+2/-1", "above_valence_band_eV": null, "below_conduction_band_eV": null}, {"charges": "-1/-2", "above_valence_band_eV": 1.27, "below_conduction_band_eV": 1.06, "kind": "hole localised at the defect"}], "formation_energy_with_fermi_level_at_valence_band_top_eV": {"+3": 1.6, "+2": 1.35, "0": 2.29, "-1": 2.72, "-2": 3.98}, "formation_energy_with_fermi_level_in_mid_gap_eV": 1.56, "growth_for_these_energies": {"favours_the_defect": "most", "chemical_potentials_from_elements_at_0_K_eV": {"Cd": -0.94}, "in_equilibrium_with": ["the phases into which the crystal would decompose, in its place", "solid CdTe from the Materials Project", "solid MgTe from the Materials Project", "solid MgTe₂ from the Materials Project"]}, "opposite_growth": {"chemical_potentials_from_elements_at_0_K_eV": {"Cd": 0.0}, "in_equilibrium_with": ["the phases into which the crystal would decompose, in its place", "elemental Cd"], "adds_to_formation_energy_eV": 0.95}, "unpaired_electrons": {"+2": 0, "-1": 1, "-2": 0}, "capture_of_a_carrier": {"charge_before": -1, "captures": "electron", "zero_phonon_line_eV": 1.06, "relaxation_energy_eV": 0.42, "mean_phonon_energy_meV": 20, "huang_rhys_factor": 21.2, "classical_barrier_to_nonradiative_capture_eV": 0.25, "emission_peak_if_radiative_eV": 0.64, "emission_width_at_300_K_eV": 0.35}}, "ground_state": {"method": "r²SCAN+rVV10", "program": "our DFT code", "energy_above_hull_meV_per_atom": 42, "magnetic_order": "none"}, "notes_on_the_results": {"notes": ["Aligned by the mean electrostatic potential, HSE06's valence-band top lies 0.26 eV below r²SCAN+rVV10's, and its conduction-band bottom 0.12 eV above r²SCAN+rVV10's, whose gap is 1.95 eV with the supercell's settings. These values leave out spin–orbit coupling, which narrows the ground state's gap by 0.20 eV. Unless it is said below, a deep level stays put while those edges move, so its depth changes by that edge's shift.", "The level (+2/−1) isn't settled, since if the localised hole comes out too deep, it comes out too near the valence band. The crossing (+2/−2) doesn't depend on that, and lies 0.66 eV above the valence-band top. At the level (−1/−2) the hole is localised on a single Te (one with 1 Cd and 2 Mg neighbours). Its energy is taken from the orbital that it empties, in the distorted cell with that orbital filled, since r²SCAN would spread it out, and moves with the valence-band top from r²SCAN to HSE06.", "At a charge of −2, its nearest Se (at first 2.68 Å away) moves about 0.1 Å inwards, and its 3 nearest Te (at first 2.82 Å away) move about 0.3 Å inwards. At a charge of +2, one Te atom nearby moves 3.5 Å, into the empty site, and then has 1 Se at 2.85 Å and 2 Te at 2.90 Å. At a charge of −1 the defect has the localised hole. 70% of its orbital is on one Te. The Te's 2 bonds to Mg, of 2.73 Å, lengthen by 0.10 Å, and its bond to Cd, of 2.78 Å, lengthens by 0.11 Å. The Te moves 0.43 Å relative to those neighbours.", "At a charge of 0 it or the atoms near it can rearrange, but the best such structure that was found misses being stable by 0.03 eV where it comes nearest: one Te atom nearby moves 1.0 Å towards the site, and then has 1 Te at 2.81 Å, 1 Mg at 2.84 Å and 1 Cd at 2.84 Å, while one other Te atom moves 0.7 Å towards the site.", "These energies put the crystal 42 meV per atom above its competing phases of other formulas, so it is taken as level with them, which narrows the chemical potentials' range or fixes them.", "At a charge of −1 the defect can capture an electron from the conduction-band bottom, which frees 1.06 eV. The atoms then move, by 6.6 amu^½ Å in mass-weighted distance, and give 0.42 eV to phonons, so the emission peaks at 0.64 eV. Of that relaxation, 0.09 eV is the correction for the cell's size, mostly for the ions' polarisation beyond it. The motion and its forces are only those within the cell. By the forces that set off that motion, the phonons' mean energy is 20 meV, and so the Huang–Rhys factor is 21. That makes the band 0.21 eV wide at half its height in the cold, and 0.35 eV at 300 K. The two states' parabolas cross 0.25 eV up, which is the classical barrier to capture without light. Any error in HSE06's gap passes into these energies. Stiff modes rule the phonons' mean energy, so the Huang–Rhys factor is a lower bound. In our tests in GaN, this method's emission peaks were 0.15 to 0.9 eV too low.", "At a charge of 0 at least one starting structure didn't settle, or rearranged the whole cell, and is left out. At a charge of 0 or above, the vacancy's holes can bond the anions around it in many ways. So further starting structures brought those anions together, or moved one towards the empty site. The most promising new structures, if any, were also relaxed in r²SCAN+rVV10, and count where it finds them clearly lower. A still lower one isn't ruled out.", "These numbers aren't settled, and are only for information. Counted from the valence-band top, the runs put the level (+2/−1) at 0.45 eV.", "With the Fermi level less than 0.33 eV below the conduction-band bottom its energy is below zero, so it would form until it had pushed the Fermi level back.", "At a charge of +2 it has in effect become Te on Cd's site beside a vacancy of Te. No barrier to that change was calculated, so a plain vacancy may persist, with other levels. Only the nearest neighbours are listed, so longer bonds may be left out."]}, "run_times": {"this_property": ["Our DFT code, r²SCAN single point, 2 runs (8 atoms): 16 s (32 k-points) and 25 s (147 k-points) on 4 vCPUs (Intel Xeon).", "Our DFT code, r²SCAN single point with band energies, 2 runs (8 atoms, 32 k-points): 8 s (bands at 5 k-points) and 28 s (bands at 85 k-points) on 4 vCPUs (Intel Xeon 6975P-C).", "Our DFT code, HSE06 single point (8 atoms, 32 k-points): 58 s on 16 vCPUs (AMD EPYC).", "Our DFT code, r²SCAN single point with band energies (8 atoms, 75 k-points, bands at 4 k-points): 17 s on 4 vCPUs (AMD EPYC).", "Our DFT code, r²SCAN DFPT Γ-point phonons, permittivity and Born charges with their ground state (8 atoms, 60 k-points, 6×6×6 k-mesh for the density and further k-points of its own for the field's response): 1.8 min on 16 vCPUs (AMD EPYC).", "pydefect, finite-size charge corrections, 53 runs: 2 to 3 s each on 4 vCPUs, summing to 2.0 min.", "Its runs, timed or not, include those on the perfect crystal, and any on an element, but not those behind its hull of competing phases."]}}